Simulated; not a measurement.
{"formula": "SrNiIrGe2", "space_group": "I-4m2", "property": "electric field gradients and quadrupole couplings", "method": {"name": "r²SCAN", "program": "our DFT code", "known_error": "These runs use our DFT code's usual PAW data, as the ground state did."}, "notes": ["The gradients are for atoms at rest. Vzz is the tensor's principal value of largest size. A coupling is the size of eQVzz/h, for the isotope's tabulated quadrupole moment Q (Stone, IAEA, INDC(NDS)-0833, 2021).", "Spin–orbit coupling is left out, which can move the gradients at and beside Ir. In our tests it moved some heavy elements' by next to nothing, and Bi's in Bi₂Se₃ by over half.", "The gradients are those of the magnetic state, whose order, uneven filling of the orbitals or slight distortion can give a site a gradient or an asymmetry that the structure's symmetry forbids. Where it makes a site's atoms differ, the largest is given. An NQR line leaves out the hyperfine field of that order, which would split it."], "caution": "Some of these results are doubtful; see the notes after them.", "values": {"sites": {"Sr": {"Vzz_1e21_V_per_m2": -3.75, "asymmetry": 0.0, "isotope": "87Sr", "quadrupole_coupling_size_MHz": 27.6, "highest_NQR_line_MHz": 4.61}, "Ni": {"Vzz_1e21_V_per_m2": -2.91, "asymmetry": 0.0, "isotope": "61Ni", "quadrupole_coupling_size_MHz": 11.4, "highest_NQR_line_MHz": 5.7}, "Ir": {"Vzz_1e21_V_per_m2": -7.23, "asymmetry": 0.0, "Vzz_axis": "along c", "isotope": "191Ir", "quadrupole_coupling_size_MHz": 143, "highest_NQR_line_MHz": 71.4}, "Ge": {"Vzz_1e21_V_per_m2": -6.76, "asymmetry": 0.95, "isotope": "73Ge", "quadrupole_coupling_size_MHz": 32.1, "highest_NQR_line_MHz": 4.93}}}, "structure": {"cell": {"a": 4.128, "c": 10.893}, "sites": [["Sr", "2a", 0, 0, 0], ["Ni", "2c", 0, 0.5, 0.25], ["Ir", "2d", 0, 0.5, 0.75], ["Ge", "4e", 0, 0, 0.3667]], "relaxed_in": "r²SCAN", "starting_structure": "a calculated one from the Open Quantum Materials Database"}, "ground_state": {"method": "r²SCAN", "program": "our DFT code", "energy_above_hull_meV_per_atom": 34, "magnetic_order": "antiferromagnetic", "kind_of_order_is_decided_in_this_method": false}, "notes_on_the_results": {"notes": ["By Löwdin's projections in our DFT code, Ir's d orbitals hold 8.10 electrons, and dxy + dx²−y² − (dxz + dyz)/2 − dz² is −0.14, with z along the axis of Vzz. These counts move charge from anions to cations, so they compare only between sites with like neighbours, and to about 0.03 electron. A positive imbalance makes Vzz more positive, but uneven p orbitals, which aren't counted, often outweigh it.", "The gradient at Ir is less sure than the known error says.", "The gradient at Ni is less sure than the known error says. In our repeats of gradients over 0.3 × 10²¹ V/m² that passed our other checks, our DFT code's and VASP's sizes differed by over a quarter at 17 of 48 sites of Ni, against 4% of the sites of most other elements.", "At Sr, Ni and Ge, a coarser mesh of k-points may change the gradient by up to a quarter, or by 0.04 × 10²¹ V/m² where it is small.", "Where the asymmetry is near 1, Vzz's sign and axis say little.", "The remaining notes are on the crystal's structure and ground state.", "The magnetic order is undecided, since the lowest states are too close to rank with confidence. DFT often gives a metal weak moments that the real one lacks, so this one's may not be real."]}, "run_times": {"this_property": ["Our DFT code, r²SCAN single point with electric field gradients (10 atoms, 2,250 k-points, spin-polarised): 63 s on 16 vCPUs (Intel Xeon).", "Our DFT code, r²SCAN single point with electric field gradients on a coarser k-mesh as a check (10 atoms, 968 k-points, spin-polarised): 2.5 min on 4 vCPUs (Intel Xeon).", "Our DFT code, r²SCAN single point (10 atoms, 486 k-points, spin-polarised): 25 s on 16 vCPUs (AMD EPYC).", "Together these used 34 vCPU-minutes."]}}